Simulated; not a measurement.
{"formula": "Mg2Ag3Ga", "space_group": "P2/m", "property": "orbital make-up of the electronic states", "method": {"name": "r²SCAN, with Löwdin's projections of the states", "program": "our DFT code", "known_error": "In our tests on 61 crystals, our DFT code and VASP agreed within 0.05 eV on a centre and 1 point on a share nine times in ten, but another choice of orbitals often changes a share by 10 to 60% of itself, and typically moves a centre by 0.1 eV, or by 0.3 for an early metal's d and 0.7 for a metal's p."}, "notes": ["Our DFT code projects the states on free atoms' orbitals, made orthogonal by Löwdin's method, and our own script averages over energy, so counts and shares are approximate.", "A shell's centre is the mean energy of the middle 80% of its filled states, over all its element's atoms, and its marks are the means around their 10% and 90% points. Its count includes its share of the bonds, so a formally empty shell has one too.", "Energies are from the Fermi level, and states are counted down to −12 eV, or −17 for Ga 4s and Ga 4p. A shell may have gaps between its marks, so its centre is a mean and needn't be a level. Weight in a distant band can pull a mark far out, and the centre too.", "Densities of states are of both spins, and are converged to about 5%, except beside narrow peaks and in dips. Those at the Fermi level are averaged over about 0.1 eV, so beside a steep edge they take in its tail."], "caution": "Some of these results are doubtful; see the notes after them.", "structure": {"cell": {"a": 4.606, "b": 6.553, "c": 7.313, "beta": 108.1}, "sites": [["Mg", "1a", 0, 0, 0], ["Mg", "1b", 0, 0.5, 0], ["Mg", "2m", 0.3329, 0, 0.6671], ["Ag", "2j", 0.5, 0.2457, 0], ["Ag", "4o", 0.173, 0.2646, 0.3446], ["Ga", "2n", 0.343, 0.5, 0.6873]], "relaxed_in": "r²SCAN", "starting_structure": "a calculated one from the Alexandria database"}, "values": {"filled_shells": {"Ag 4d": {"electrons_per_atom": 9.8, "centre_eV": -5.55, "lower_mark_eV": -6.3, "upper_mark_eV": -4.7}, "Ga 4s": {"electrons_per_atom": 1.5, "centre_eV": -6.48, "lower_mark_eV": -9.1, "upper_mark_eV": -1.4}, "Ga 4p": {"electrons_per_atom": 2.9, "centre_eV": -3.34, "lower_mark_eV": -6.8, "upper_mark_eV": -0.7}}, "states_at_the_fermi_level_per_eV_per_atom": 0.26, "mean_states_per_eV_per_atom_in_ranges_from_the_fermi_level": {"−1.5 to 0 eV": 0.28, "−0.3 to 0 eV": 0.26, "0 to 0.3 eV": 0.25, "0 to 1.5 eV": 0.27}, "shares_at_the_fermi_level_percent": {"Ga 4p": 28, "Ga 4s": 9, "Ag 4d": 7, "the rest": 55}, "states_at_the_fermi_level_per_eV_per_atom_of_its_element": {"Ag 4d": 0.038, "Ga 4s": 0.14, "Ga 4p": 0.44}}, "ground_state": {"method": "r²SCAN", "program": "our DFT code", "energy_above_hull_meV_per_atom": 23, "magnetic_order": "none"}, "notes_on_the_results": {"notes": ["Within 1.5 eV of the Fermi level the density of states, per eV and atom and averaged over about 0.1 eV, is highest (0.39) at +1.35 eV. Within 1.5 eV of the Fermi level it is lowest (0.20) at +0.45 eV.", "The rest of the states lies in shells that aren't named, such as most elements' outer s, or in no orbital, as between the atoms. At the Fermi level it is so large that the named shells are a poor description. Most metals' empty p shells aren't projected on, so their neighbours' counts and shares take in part of that weight.", "The remaining notes are on the crystal's structure and ground state.", "The crystal's structure is within 0.1 Å of space group Cmmm."]}, "run_times": {"this_property": ["Our DFT code, r²SCAN single point with density of states (12 atoms, 240 k-points, 1,500-point k-mesh for the density of states): 52 s on 16 vCPUs (AMD EPYC)."]}}